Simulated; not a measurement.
{"formula": "BaHf2N3", "space_group": "Immm", "property": "relaxed structure and formation energy", "method": {"name": "r²SCAN", "program": "dft", "known_error": "On compounds other than oxides and halides in our tests, it missed measured formation enthalpies by 0.06 eV per atom and volumes by 1.6% on average. Its competing phases and elements may have used any of our builds. Put on one zero, their energies agreed within 0.13 meV per atom in nine of ten, but about one magnetic run in fifty ended in another state."}, "notes": ["A learned potential took the relaxation's first steps, and DFT finished it. No distortion of lower symmetry was looked for, except any that an order of spins or orbitals brings, so the crystal may be unstable against one.", "The values with spin–orbit coupling rest on a further run, with no atom moved. All the others leave it out.", "The hull is built from a list of measured and predicted phases of these elements, in the same method. Most of those were relaxed by a learned potential and then loosely by DFT, which in a few left the potential's cell as it was.", "In our tests the cohesive energies of 22 transition metals missed by 0.4 eV per atom on average, and a compound carries its elements' errors in proportion.", "The states at the Fermi level are averaged over about 0.1 eV.", "A label such as N1 counts that element's sites, in the structure's order.", "The formation energy is relative to bcc Ba, hcp Hf and N₂ molecules.", "Our list of phases has no other structure of this formula, so none was compared."], "values": {"formation_energy_eV_per_atom": -1.649, "energy_above_hull_meV_per_atom": 40, "cohesive_energy_eV_per_atom": 6.5, "band_gap_eV": 0.0, "states_at_fermi_level_per_eV_per_atom": 0.26, "unenhanced_sommerfeld_coefficient_mJ_per_K2_per_mol_of_atoms": 0.62, "density_g_per_cm3": 9.65, "volume_Å3_per_atom": 15.38, "magnetic_order": "none", "formation_energy_with_spin_orbit_eV_per_atom": -1.647, "band_gap_with_spin_orbit_eV": 0.0, "states_at_fermi_level_with_spin_orbit_per_eV_per_atom": 0.26, "dimensions_of_bonding": 3, "is_polar": false, "nearest_neighbours_Å": {"Hf–N": 2.08, "Ba–N": 2.9}, "neighbours": {"Ba": "8 N (4 at 2.90 and 4 at 3.03 Å) [BaN₈ cube]", "Hf": "5 N (1 at 2.08, 2 at 2.17 and 2 at 2.25 Å), 6 Hf (4 at 3.23 and 2 at 3.71 Å) and 5 Ba (1 at 3.51 and 4 at 3.56 Å) [HfN₅ trigonal bipyramid]", "N1": "2 Hf at 2.08 Å (180° apart) and 4 Ba at 2.90 Å", "N2": "4 Hf (2 at 2.17 and 2 at 2.25 Å) and 2 Ba at 3.03 Å"}, "shortest_distances_of_other_pairs_Å": {"Ba–Ba": 3.71}, "lowest_mixture_of_other_formulas": [{"formula": "BaHfN2", "space_group": "P4/nmm", "share_of_atoms": 0.667, "formation_energy_eV_per_atom": -1.575, "structure_is_from": "the Materials Project"}, {"formula": "HfN", "space_group": "P6_3/mmc", "share_of_atoms": 0.333, "formation_energy_eV_per_atom": -1.918, "structure_is_from": "OQMD"}], "energy_above_that_mixture_meV_per_atom": 40}, "structure": {"cell": {"a": 3.714, "b": 4.447, "c": 11.172}, "sites": [["Ba", "2a", 0, 0, 0], ["Hf", "4i", 0, 0, 0.3142], ["N", "2c", 0.5, 0.5, 0], ["N", "4j", 0.5, 0, 0.2142]], "relaxed_in": "r²SCAN", "before_relaxation": {"source": "a calculated one from the Alexandria database", "space_group": "Immm", "cell": {"a": 3.741, "b": 4.463, "c": 11.218}, "sites": [["Ba", "2a", 0, 0, 0], ["Hf", "4i", 0, 0, 0.3137], ["N", "2c", 0.5, 0.5, 0], ["N", "4j", 0.5, 0, 0.2144]]}}, "notes_on_the_results": {"notes": ["Through its 8 N, Ba shares faces with 2 Ba, edges with 2 Ba and 10 Hf, and corners with 4 Ba and 4 Hf. Through its 5 N, Hf shares edges with 5 Ba and 4 Hf, and corners with 2 Ba and 5 Hf (Hf–N–Hf 118 to 180°).", "The HfN in the mixture lies 39 meV per atom below a measured form, which is in space group Fm-3m (COD 1539063).", "No lower state came from starting with parallel spins."]}, "run_times": {"relaxation_and_ground_state": ["The learned potential PET-MAD, first guess at the structure, which DFT may not use (6 atoms): 9 s on 4 vCPUs (Intel Xeon).", "r²SCAN single point, 5 runs (6 atoms): from 7 s (320 k-points, light settings) to 22 s (1,125 k-points) on 4 vCPUs (AMD EPYC), summing to 64 s.", "r²SCAN relaxation (6 atoms, 400 k-points, 6 steps): 15 s on 4 vCPUs (AMD EPYC).", "r²SCAN single point with band energies (6 atoms, 480 k-points, bands at 408 k-points): 9 s on 16 vCPUs (AMD EPYC).", "r²SCAN single point with density of states (6 atoms, 243 k-points, 1,944-point k-mesh for the density of states): 15 s on 4 vCPUs (AMD EPYC).", "r²SCAN+SOC single point with density of states (6 atoms, 243 k-points, 1,944-point k-mesh for the density of states): 18 s on 16 vCPUs (AMD EPYC).", "Together these used 14 vCPU-minutes."]}}